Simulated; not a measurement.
{"formula": "K2BaPb4", "space_group": "C2/c", "property": "electric field gradients and quadrupole couplings", "method": {"name": "r²SCAN", "program": "dft", "known_error": "These runs use's own PAW data, which differ from the ground state's."}, "notes": ["The gradients are for atoms at rest. Vzz is the tensor's principal value of largest size. A coupling is the size of eQVzz/h, for the isotope's tabulated quadrupole moment Q (Stone, IAEA, INDC(NDS)-0833, 2021). A site's number counts its element's sites in the structure's order.", "Spin–orbit coupling is left out, which can move the gradients at and beside Pb. In our tests it moved some heavy elements' by next to nothing, and Bi's in Bi₂Se₃ by over half.", "We haven't compared a gradient at Pb1 and Pb2 with measurement, so the known error doesn't cover it."], "caution": "Some of these results are doubtful; see the notes after them.", "structure": {"cell": {"a": 21.093, "b": 7.249, "c": 7.02, "beta": 95.08}, "sites": [["K", "8f", 0.1989, 0.0761, 0.1834], ["Ba", "4e", 0, 0.2754, 0.25], ["Pb", "8f", 0.0734, 0.222, 0.7779], ["Pb", "8f", 0.1479, 0.4765, 0.5217]], "relaxed_in": "r²SCAN", "starting_structure": "a calculated one from the Alexandria database"}, "values": {"sites": {"K": {"Vzz_1e21_V_per_m2": 1.84, "asymmetry": 0.55, "Vzz_axis": "along c", "isotope": "39K", "quadrupole_coupling_size_MHz": 2.69, "highest_NQR_line_MHz": 1.41}, "Ba": {"Vzz_1e21_V_per_m2": -2.85, "asymmetry": 0.18, "isotope": "137Ba", "quadrupole_coupling_size_MHz": 16.3, "highest_NQR_line_MHz": 8.18}, "Pb1": {"Vzz_1e21_V_per_m2": -11.7, "asymmetry": 0.92}, "Pb2": {"Vzz_1e21_V_per_m2": 32.3, "asymmetry": 0.53}}}, "ground_state": {"method": "r²SCAN", "program": "dft", "energy_above_hull_meV_per_atom": 17, "magnetic_order": "none"}, "notes_on_the_results": {"notes": ["At Ba, Pb1 and Pb2, a coarser mesh of k-points may change the gradient by up to a quarter, or by 0.04 × 10²¹ V/m² where it is small.", "Where the asymmetry is near 1, Vzz's sign and axis say little.", "The remaining notes are on the crystal's structure and ground state.", "The ground state's bands, in r²SCAN, touch or overlap only slightly, and that functional can close a real gap."]}, "run_times": {"this_property": ["r²SCAN single point with electric field gradients (14 atoms, 378 k-points): 98 s on 16 vCPUs (Intel Xeon).", "r²SCAN single point with electric field gradients on a coarser k-mesh as a check (14 atoms, 192 k-points): 2.6 min on 4 vCPUs (Intel Xeon).", "Together these used 36 vCPU-minutes."]}}